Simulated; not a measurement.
{"formula": "Sc6RhAl2", "space_group": "P-62m", "property": "Bader charges", "method": {"name": "r²SCAN, with Bader's analysis of the density", "program": "our DFT code", "known_error": "In our tests on over 100 crystals, our DFT code's and VASP's mean charges of an element differed by 0.01 e in the median, and by about 0.3 e at most, in perchlorates, where our DFT code's match a calculation with all the electrons."}, "notes": ["A Bader charge is not an oxidation state: in a salt it's usually smaller, and in an alloy it also counts how the atoms share the space.", "Our own script averages the atoms' charges, and gives any maximum of the density on a bond between two like atoms of a non-metal or metalloid to those atoms.", "Electrons between the atoms, as in an electride, count as an atom's unless the density has a maximum there.", "The remaining notes are on the crystal's structure and ground state.", "r²SCAN can give a metal moments that are too large, or that the real one lacks, and can choose the wrong order."], "values": {"mean_charges_e": {"Sc": 1.28, "Rh": -3.16, "Al": -2.26}, "mean_basin_volumes_Å3": {"Sc": 14.1, "Rh": 35.7, "Al": 36.3}}, "structure": {"cell": {"a": 8.018, "c": 3.465}, "sites": [["Sc", "3f", 0.3969, 0, 0], ["Sc", "3g", 0.7499, 0, 0.5], ["Rh", "1a", 0, 0, 0], ["Al", "2d", "1/3", "2/3", 0.5]], "relaxed_in": "r²SCAN", "starting_structure": "a calculated one from the Alexandria database"}, "ground_state": {"method": "r²SCAN", "program": "our DFT code", "energy_above_hull_meV_per_atom": 40, "magnetic_order": "ferromagnetic"}, "run_times": {"this_property": ["Our DFT code, r²SCAN single point with Bader charges (9 atoms, 504 k-points, spin-polarised): 1.7 min on 4 vCPUs (AMD EPYC)."]}}